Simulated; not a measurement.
{"fragment": "CCHCHCC", "formula": "C5H2", "covered_by": "O*, 8 in the cell, or 8.5 a nm²", "face": "NiAl(110)", "about": "Part of a network of reactions for the thermal atomic layer deposition of NiAl on itself. The slab was cut from the crystal at rev-vdW-DF2's lattice (a = 2.881 Å), and is 6.2 Å thick, with its lowest 50% of atoms held and Al and Ni outermost. In rev-vdW-DF2 it had the lowest surface energy of 8 endings of 5 low-index faces that aren't polar, each in its smallest cell, at chemical potentials midway between those of the film's equilibria with its two neighbouring solids. In rev-vdW-DF2's tests of this slab with Cl, CO and an adatom, a finer k-mesh than the energies' moved an energy of adsorption by up to 0.02 eV (1.2%), a wider cell (where the site was the same) by 0.01 eV (1.1%), and more held layers by 0.04 eV (2.9%), where the percentages are of those energies' mean size.", "method": "Plane-wave PAW DFT in our DFT code. rev-vdW-DF2 made the structures and vibrations, from starts that learned potentials proposed, and r²SCAN+rVV10, optB88-vdW and RPBE are single points on those structures. optB88-vdW is close kin to rev-vdW-DF2, so their agreement shows little. RPBE has no dispersion, so it binds large fragments too weakly, to the slab and to each other. A star marks what is adsorbed. Energies are electronic, with no zero-point energy unless they say so. PET-MAD ran with D3 dispersion. The slab is Al32Ni32, with its lowest 32 atoms held, in a cell of 0.94 nm² by 22.5 Å, with a dipole correction. Its k-mesh is 2×2 shifted for structures and 3×3 for energies, which are extrapolated from a Gaussian smearing of 0.2 eV. Each energy had a search for lower electronic states. rev-vdW-DF2's also tested for a magnet, and the other methods have spin only where it found one. In a bond or a structure the slab's atoms are marked (s) and the layer's (l), and z is from the slab's highest atom under the layer alone. Atoms count as bonded within 1.22 times the sum of their covalent radii plus 0.1 Å, and hollows of different stacking aren't told apart. Wavenumbers are with the slab held still, so by the reduced mass the stretch of a bond to one of its atoms is too low, by up to about half where that atom is much the lighter. The layer is held still too, so the stretch of a heavy atom's bond to one of its light atoms can be several times too low. The layer's copies are spectators, and whatever the equation names is added to them. Every structure has that same count, which stay whole on the slab but are arranged anew, and its energy is taken against the layer alone, as its own search arranged it, which needn't be the lowest way. What is added can squeeze the spectators into the rest of a small cell, which can cost more than on a wide face at this coverage. Only a metal atom that is added, bare or in a complex, may bond to spectators, and not if one of its ligands is their like. Any other bond to one counts as another species, and so as another step. Whether such a layer would form, or last at a process's temperature, isn't tested here.", "the_layer_alone_in_rev-vdW-DF2": {"copies_by_their_bonds": {"O to 2 Al and 1 Ni": 8}}, "known_errors": ["Against 9 binding energies of H, O and small molecules on Ru, Rh and Ir, derived from measurements, the mean absolute error was 0.33 eV (29% of the mean size) in rev-vdW-DF2, 0.49 (43%) in r²SCAN+rVV10, 0.33 (29%) in optB88-vdW and 0.29 (25%) in RPBE. In rev-vdW-DF2, all of them were too strong. RPBE's error is mostly that of NH₃ and two alkanes, which it binds too weakly or not at all. In rev-vdW-DF2, 7 differences between them of over 0.2 eV (0.61 on average) were 25% off, and 100% had the right sign. So rev-vdW-DF2 missed our pass mark (0.2 eV and 25%, with differences under 50% off and 85% right in sign). Trends between faces are barely tested. No measured case had a halogen, a precursor or a large ligand, or was on Mo or a compound.", "That check is of clean faces. Among spectators only two values were checked, water's binding among O on Ru and CO's barrier to burning among O on Rh (with 0.44 of a layer, against the measured 0.5), and the mean absolute error was 0.18 eV (20% of the mean size) in rev-vdW-DF2, 0.33 (37%) in r²SCAN+rVV10, 0.18 (21%) in optB88-vdW and 0.27 (30%) in RPBE. These are too few for a pass.", "A lower arrangement may exist. A fragment that is no step's reactant has seldom had such a start.", "Of 161 random states and tops on covered faces, a search twice as long from another seed found one lower by over 0.1 eV for 29 (18%), by 1.12 eV at most, and only a higher one for 25. It found one for 1 of the 2 that had none.", "In 14 random cases with no spin in the narrower cells, VASP's r²SCAN+rVV10 gave the saddles' heights over their two ends within 0.008 eV of this program's on average (1.0% of their mean size), and 0.04 eV at worst."], "search": "The learned potential PET-MAD relaxed 56 starts, and then 32 changes to the lowest. Some were set aside, as it broke up (7 starts); it bonded to a spectator (4 starts); one of the slab's atoms left its site (2 starts). Another learned potential relaxed the lowest again. DFT relaxed 4 of the proposed structures.", "reaction": "5 CH4(g) → CCHCHCC* + 9 H2(g)", "its_energy_eV": {"covered": {"rev-vdW-DF2": 8.29, "r²SCAN+rVV10": 8.82, "optB88-vdW": 8.21, "RPBE": 9.85, "range": "1.64 eV, 19% of their mean size (0.61 eV without RPBE)", "signs": "agree"}, "clean": {"rev-vdW-DF2": 7.39, "r²SCAN+rVV10": 8.07, "optB88-vdW": 7.34, "RPBE": 8.82}}, "rise_from_the_clean_face_eV": {"rev-vdW-DF2": 0.91, "r²SCAN+rVV10": 0.76, "optB88-vdW": 0.87, "RPBE": 1.03, "range": "0.27 eV, 30% of their mean size (0.15 eV without RPBE)", "signs": "agree"}, "in_rev-vdW-DF2": {"bonded": "C to 2 Al and 2 Ni (×2); C to 1 Ni", "bonded_on_the_clean_face": "C to 1 Al and 2 Ni; C to 1 Al; C to 2 Al and 2 Ni", "bonds_to_the_slab_Å": {"C1–Ni(s)": [1.88, 2.15], "C1–Al(s)": [2.14, 2.14], "C2–Ni(s)": [2.24], "C7–Ni(s)": [1.86, 1.99], "C7–Al(s)": [2.12, 2.15]}, "own_bonds_Å": {"C1–C2": 1.29, "C2–C3": 1.38, "C3–H4": 1.09, "C3–C5": 1.4, "C5–H6": 1.1, "C5–C7": 1.41}, "bader_charge_e": -2.1, "bader_charges_e": {"C1": -0.89, "C2": -0.34, "C3": 0.08, "H4": 0.08, "C5": 0.0, "H6": 0.07, "C7": -1.12}, "work_function_eV": {"the_layer_alone": 5.76, "with_it": 5.12}, "wavenumbers_cm-1": "114 189 254 259 332 373 437 468 484 530 717 760 883 1013 1082 1171 1360 1376 1814 3037 3099", "to_the_nearest_spectators_Å": ["C2–O(l) 2.94", "C1–O(l) 2.96", "C7–O(l) 2.97"], "structure_Å": "C1 0.00 0.00 0.80; C2 -0.53 -0.71 1.73; C3 -1.07 -1.47 2.75; H4 -0.91 -1.20 3.79; C5 -1.82 -2.57 2.32; H6 -2.27 -3.26 3.05; C7 -1.96 -2.78 0.93; Al(s) 1.57 -1.26 0.09; Al(s) -1.72 1.01 0.01; Ni(s) -1.06 -1.50 -0.31; Ni(s) 0.75 1.03 -0.59; Al(s) -3.44 -1.41 0.20; Al(s) -0.20 -3.77 0.28; Ni(s) -2.59 -3.67 -0.57; O(l) 1.23 -2.86 0.76; O(l) -1.44 2.58 0.77; O(l) -4.87 -2.16 0.86"}, "run_times": ["a search for a fragment's layers with the learned potential PET-MAD (80 atoms): 1,300 s on 16 vCPUs (AMD EPYC).", "anneals by molecular dynamics, and relaxations with a learned potential, and not DFT (72 atoms): 71 s on one shared H100.", "relaxations with a learned potential, and not DFT, 2 runs (72 to 79 atoms): 1 to 2 s each on one shared H100.", "rev-vdW-DF2 relaxation of a slab in our DFT code, 9 runs (72 to 79 atoms): 26 to 104 s each on 16 vCPUs (AMD EPYC).", "rev-vdW-DF2 single point on a slab in our DFT code, with a search for lower electronic states, 3 runs (72 to 79 atoms): 20 to 234 s each on 16 vCPUs (AMD EPYC).", "a search for a fragment's poses with the learned potential PET-MAD (71 atoms): 198 s on 16 vCPUs (AMD EPYC).", "a search for a fragment's poses among spectators with the learned potential PET-MAD (79 atoms): 314 s on 16 vCPUs (AMD EPYC).", "r²SCAN+rVV10 single point on a slab in our DFT code, with a search for lower electronic states, 2 runs (72 to 79 atoms): 71 to 128 s each on 16 vCPUs (AMD EPYC).", "optB88-vdW single point on a slab in our DFT code, with a search for lower electronic states, 2 runs (72 to 79 atoms): 22 to 50 s each on 16 vCPUs (AMD EPYC).", "RPBE single point on a slab in our DFT code, with a search for lower electronic states, 2 runs (72 to 79 atoms): 17 to 30 s each on 16 vCPUs (AMD EPYC).", "rev-vdW-DF2 force constants of an adsorbate by finite differences in our DFT code, 2 runs (79 atoms): 218 to 270 s each on 16 vCPUs (AMD EPYC)."]}